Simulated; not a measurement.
{"formula": "Mn4Sb3As", "space_group": "P-6m2", "property": "magnetic ground state among collinear orders", "method": {"name": "r²SCAN", "program": "dft", "known_error": "On metals of V to Ni other than oxides and halides in our tests, it told rightly whether a magnet has a net moment or is an antiferromagnet in 82 of 96, made strong magnets' net moments 14% too large on average, and gave moments to 13 of 22 that have no magnetic order. Its competing phases and elements may have used any of our builds. Put on one zero, their energies agreed within 0.13 meV per atom in nine of ten, but about one magnetic run in fifty ended in another state."}, "notes": ["The moments are spins alone, and a site's is that within a sphere whose radius is about 0.4 of its atom's shortest bond.", "A label such as Mn1 counts that element's sites, in the structure's order.", "The values with spin–orbit coupling rest on a further run, with no atom moved and the spins started along c. All the others leave it out.", "The polarisation is averaged over about 0.1 eV.", "Moments that are too large can reverse the polarisation's sign, as they do in iron.", "In our tests r²SCAN made most magnetic metals' net moments too large, a few by over half. A weak moment can be several times too large, and even a large one may not be real.", "r²SCAN's large moments on Mn made several metals' volumes over 5% too large in our tests."], "caution": "Some of these results are doubtful; see the notes after them.", "values": {"magnetic_order": "ferromagnetic", "kind_of_order_is_decided_in_this_method": true, "net_moment_μB_per_formula_unit": 14.96, "magnetisation_T": 1.06, "site_moments_μB": {"Mn1": 3.84, "Mn2": 3.91, "Sb1": -0.16, "Sb2": -0.17, "As": -0.17}, "spin_polarisation_at_fermi_level_percent": 8, "with_spin_orbit": {"sizes_of_spin_moments_μB": {"Mn": 3.87, "Sb": 0.17, "As": 0.17}, "net_spin_moment_μB_per_formula_unit": 14.99}, "without_it_on_the_same_k_points": {"sizes_of_spin_moments_μB": {"Mn": 3.87, "Sb": 0.17, "As": 0.17}, "net_spin_moment_μB_per_formula_unit": 14.98}, "list_of_orders": [{"order": "parallel spins", "energy_meV_per_magnetic_atom": 0}, {"order": "spins opposed in all of the Mn2–Mn2 pairs at 2.72 Å, none of the Mn1–Mn1 pairs at 2.98 Å and none of the Mn1–Mn2 pairs at 2.99 Å", "energy_meV_per_magnetic_atom": 21}, {"order": "spins opposed in none of the Mn2–Mn2 pairs at 2.72 Å, all of the Mn1–Mn1 pairs at 2.98 Å and none of the Mn1–Mn2 pairs at 2.99 Å", "energy_meV_per_magnetic_atom": 39}]}, "structure": {"cell": {"a": 4.04, "c": 11.685}, "sites": [["Mn", "2g", 0, 0, 0.1276], ["Mn", "2g", 0, 0, 0.3834], ["Sb", "1c", "1/3", "2/3", 0], ["Sb", "2i", "2/3", "1/3", 0.254], ["As", "1d", "1/3", "2/3", 0.5]], "relaxed_in": "r²SCAN", "starting_structure": "a calculated one from the Materials Project"}, "ground_state": {"method": "r²SCAN", "program": "dft", "energy_above_hull_meV_per_atom": 29}, "notes_on_the_results": {"notes": ["By their coarse meshes of k-points, the list's energies can be several meV off.", "This is the lowest state found from 16 collinear starts. The list's distances and energies, per Mn, are from rougher runs with fewer k-points, on the structure relaxed from parallel spins. With the two compared states relaxed and with the full k-points, the best other state lies 11.3 meV per Mn higher. The best other state turns over less often than the simplest orders do, as with two layers up and two down, or unevenly, as with one spin in four. Against parallel spins, the lowest of the simplest lies at +76 meV per Mn with the full k-points. The list leaves out further states, from +60 up."]}}